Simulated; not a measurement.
{"formula": "Gd(OH)2Cl", "space_group": "P2_1/m", "property": "electric field gradients and quadrupole couplings", "method": {"name": "r²SCAN", "program": "dft", "known_error": "In our tests on 74 crystals, none a known magnet or with a U, 83 quadrupole couplings lay typically 10% from the measured ones, but small ones can be far off, and in four salts with nearly degenerate d orbitals Fe's Mössbauer splittings were mostly 1.6 to 3 times too large."}, "notes": ["The gradients are for atoms at rest. Vzz is the tensor's principal value of largest size. A coupling is the size of eQVzz/h, for the isotope's tabulated quadrupole moment Q (Stone, IAEA, INDC(NDS)-0833, 2021). A site's number counts its element's sites in the structure's order.", "Spin–orbit coupling is left out, which can move the gradients at and beside Gd. In our tests it moved some heavy elements' by next to nothing, and Bi's in Bi₂Se₃ by over half.", "The gradient at Gd is less sure than the known error says: in our tests on three metals, Gd's was 0.4 to 1.6 times the measured one.", "The gradients are those of the magnetic state, whose order, uneven filling of the orbitals or slight distortion can give a site a gradient or an asymmetry that the structure's symmetry forbids. Where it makes a site's atoms differ, the largest is given. An NQR line leaves out the hyperfine field of that order, which would split it.", "Our tests had no ²H. Where water or a CH₃, NH₃ or NH₄ group turns, a measured coupling is an average, and can be far smaller.", "The remaining notes are on the crystal's structure and ground state.", "The gap in r²SCAN is typically 20 to 30% too narrow, by our tests.", "r²SCAN can choose the wrong magnetic order, or give one to a crystal that really has none."], "structure": {"cell": {"a": 6.163, "b": 3.747, "c": 6.72, "beta": 110.95}, "sites": [["Gd", "2e", 0.1983, 0.25, 0.3741], ["O", "2e", 0.0652, 0.25, 0.6629], ["O", "2e", 0.6016, 0.25, 0.4158], ["H", "2e", 0.181, 0.25, 0.805], ["H", "2e", 0.6164, 0.25, 0.2775], ["Cl", "2e", 0.7435, 0.25, 0.9369]], "relaxed_in": "r²SCAN", "starting_structure": "a measured one from the Crystallography Open Database"}, "values": {"sites": {"Gd": {"Vzz_1e21_V_per_m2": 15.6, "asymmetry": 0.06, "isotope": "155Gd", "quadrupole_coupling_size_MHz": 480, "highest_NQR_line_MHz": 240}, "O1": {"Vzz_1e21_V_per_m2": 11.3, "asymmetry": 0.06, "isotope": "17O", "quadrupole_coupling_size_MHz": 6.97, "highest_NQR_line_MHz": 2.09}, "O2": {"Vzz_1e21_V_per_m2": 12.0, "asymmetry": 0.01, "isotope": "17O", "quadrupole_coupling_size_MHz": 7.44, "highest_NQR_line_MHz": 2.23}, "H1": {"Vzz_1e21_V_per_m2": 4.22, "asymmetry": 0.0, "isotope": "2H", "quadrupole_coupling_size_MHz": 0.292, "highest_NQR_line_MHz": 0.219}, "H2": {"Vzz_1e21_V_per_m2": 4.3, "asymmetry": 0.01, "isotope": "2H", "quadrupole_coupling_size_MHz": 0.297, "highest_NQR_line_MHz": 0.223}, "Cl": {"Vzz_1e21_V_per_m2": -3.48, "asymmetry": 0.78, "Vzz_axis": "at 83° to the line to its nearest atom, an H", "isotope": "35Cl", "quadrupole_coupling_size_MHz": 6.87, "highest_NQR_line_MHz": 3.77}}}, "ground_state": {"method": "r²SCAN", "program": "dft", "energy_above_hull_meV_per_atom": 0, "magnetic_order": "antiferromagnetic"}, "notes_on_the_results": {"notes": ["By Löwdin's projections, Cl's p orbital along the axis of Vzz holds 1.89 electrons, and the two across it 1.82 each on average. These counts move charge from anions to cations, so they compare only between sites with like neighbours, and to about 0.03 electron. In our tests an imbalance of under 0.2 electron followed the gradient poorly."]}, "run_times": {"this_property": ["r²SCAN single point with electric field gradients (24 atoms, 135 k-points, spin-polarised): 21 s on 16 vCPUs (AMD EPYC).", "r²SCAN single point (24 atoms, 135 k-points, spin-polarised): 45 s on 16 vCPUs (AMD EPYC).", "Together these used 18 vCPU-minutes."]}}